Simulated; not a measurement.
{"formula": "TlGaOSe", "space_group": "Pca2_1", "property": "Bader charges", "method": {"name": "r²SCAN+rVV10, with Bader's analysis of the density", "program": "our DFT code", "known_error": "In our tests on over 100 crystals, our DFT code's and VASP's mean charges of an element differed by 0.01 e in the median, and by about 0.3 e at most, in perchlorates, where our DFT code's match a calculation with all the electrons."}, "notes": ["A Bader charge is not an oxidation state: in a salt it's usually smaller, and in an alloy it also counts how the atoms share the space.", "Our own script averages the atoms' charges, and gives any maximum of the density on a bond between two like atoms of a non-metal or metalloid to those atoms.", "The values leave out spin–orbit coupling.", "The remaining notes are on the crystal's structure and ground state.", "The gap in r²SCAN+rVV10 is typically 20 to 30% too narrow, by our tests.", "With spin–orbit coupling a gap in r²SCAN+rVV10 is usually too narrow, so it needn't be nearer the real one than the gap without."], "values": {"mean_charges_e": {"Tl": 0.48, "Ga": 1.68, "O": -1.32, "Se": -0.84}, "mean_basin_volumes_Å3": {"Tl": 29.7, "Ga": 10.7, "O": 15.6, "Se": 31.9}}, "structure": {"cell": {"a": 5.715, "b": 11.6, "c": 5.301}, "sites": [["Tl", "4a", 0.0126, 0.1155, 0], ["Ga", "4a", 0.0875, 0.428, 0.4348], ["O", "4a", 0.1325, 0.4752, 0.097], ["Se", "4a", 0.0025, 0.7637, 0.9955]], "relaxed_in": "r²SCAN+rVV10", "starting_structure": "a calculated one from the Open Quantum Materials Database"}, "ground_state": {"method": "r²SCAN+rVV10", "program": "our DFT code", "energy_above_hull_meV_per_atom": 59, "magnetic_order": "none"}, "notes_on_the_results": {"notes": ["The remaining notes are on the crystal's structure and ground state.", "The crystal's relaxation began in space group P2_1 with 16 atoms in the primitive cell, and ended within 0.03 Å of the higher symmetry of space group Pca2_1."]}, "run_times": {"this_property": ["Our DFT code, r²SCAN+rVV10 single point with Bader charges (16 atoms, 120 k-points): 39 s on 16 vCPUs (Intel Xeon)."]}}